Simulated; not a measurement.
{"formula": "C26H32Cl2N4NiO2", "space_group": "P-1", "property": "Bader charges", "method": {"name": "r²SCAN+rVV10, with Bader's analysis of the density", "program": "our DFT code", "known_error": "In our tests on over 100 crystals, our DFT code's and VASP's mean charges of an element differed by 0.01 e in the median, and by about 0.3 e at most, in perchlorates, where our DFT code's match a calculation with all the electrons."}, "notes": ["Sites are numbered by element in the order of the structure's list, and are given only where an element's atoms differ by 0.05 e or more.", "A Bader charge is not an oxidation state: in a salt it's usually smaller, and in an alloy it also counts how the atoms share the space.", "Our own script averages the atoms' charges, and gives any maximum of the density on a bond between two like atoms of a non-metal or metalloid to those atoms.", "The remaining notes are on the crystal's structure and ground state.", "Without a U, the gap in r²SCAN+rVV10 of a compound with moments on an open d shell can be several times too narrow.", "r²SCAN+rVV10 can choose the wrong magnetic order, or give one to a crystal that really has none."], "caution": "The crystal's structure or ground state is in some doubt; see the notes after the results.", "values": {"mean_charges_e": {"N": -1.19, "H": 0.21, "Ni": 1.23, "C": 0.03, "O": -1.25, "Cl": -0.73}, "charges_of_unlike_sites_e": {"H1": 0.42, "H2": 0.43, "H3": 0.04, "H4": 0.03, "H5": 0.03, "H6": 0.42, "H7": 0.05, "H8": 0.62, "H9": 0.43, "H10": 0.05, "H11": 0.06, "H12": 0.04, "H13": 0.08, "H14": 0.04, "H15": 0.6, "H16": 0.06, "C1": 0.34, "C2": -0.07, "C3": -0.04, "C4": -0.04, "C5": -0.02, "C6": 0.03, "C7": -0.03, "C8": -0.06, "C9": -0.06, "C10": 0.38, "C11": -0.04, "C12": -0.01, "C13": -0.04}, "mean_basin_volumes_Å3": {"N": 13.2, "H": 5.1, "Ni": 9.6, "C": 10.2, "O": 16.0, "Cl": 33.6}}, "structure": {"cell": {"a": 5.504, "b": 9.194, "c": 12.331, "alpha": 104.55, "beta": 92.25, "gamma": 100.9}, "sites": [["N", "2i", 0.1247, 0.7999, 0.009], ["N", "2i", 0.1769, 0.2783, 0.3188], ["H", "2i", -0.0072, 0.2356, 0.3183], ["H", "2i", 0.0651, 0.7926, 0.085], ["H", "2i", 0.0377, 0.1036, 0.4569], ["H", "2i", 0.0601, 0.8317, 0.3408], ["H", "2i", 0.0918, 0.6105, 0.4603], ["H", "2i", 0.2049, 0.3869, 0.3099], ["H", "2i", 0.2336, 0.4073, 0.7133], ["H", "2i", 0.2461, 0.1713, 0.191], ["H", "2i", 0.3142, 0.827, 0.0187], ["H", "2i", 0.3043, 0.074, 0.6144], ["H", "2i", 0.3212, 0.3787, 0.0115], ["H", "2i", 0.332, 0.8628, 0.2719], ["H", "2i", 0.3801, 0.6627, 0.8493], ["H", "2i", 0.3536, 0.5827, 0.6176], ["H", "2i", 0.4276, 0.0682, 0.1298], ["H", "2i", 0.469, 0.6325, 0.1492], ["Ni", "1a", 0, 0, 0], ["C", "2i", 0.0385, 0.6572, 0.9273], ["C", "2i", 0.1097, 0.4556, 0.7722], ["C", "2i", 0.1286, 0.6296, 0.2282], ["C", "2i", 0.1929, 0.5985, 0.8484], ["C", "2i", 0.2016, 0.4256, 0.073], ["C", "2i", 0.2202, 0.7831, 0.3121], ["C", "2i", 0.2298, 0.1647, 0.4745], ["C", "2i", 0.2834, 0.5669, 0.1502], ["C", "2i", 0.2828, 0.6743, 0.4782], ["C", "2i", 0.3238, 0.2625, 0.4093], ["C", "2i", 0.3786, 0.1491, 0.5629], ["C", "2i", 0.3768, 0.7698, 0.411], ["C", "2i", 0.4288, 0.6587, 0.5672], ["O", "2i", 0.2935, 0.1198, 0.1158], ["Cl", "2i", 0.2661, 0.0358, 0.85]], "relaxed_in": "r²SCAN+rVV10", "starting_structure": "a measured one from the Crystallography Open Database"}, "ground_state": {"method": "r²SCAN+rVV10", "program": "our DFT code", "energy_above_hull_meV_per_atom": 122, "magnetic_order": "ferromagnetic", "kind_of_order_is_decided_in_this_method": false}, "notes_on_the_results": {"notes": ["The remaining notes are on the crystal's structure and ground state.", "Its volume ends 7% smaller than in the measured structure from which it began. The calculation leaves out thermal and zero-point expansion.", "The magnetic order is undecided, since the lowest states are too close to rank with confidence.", "The gap depends on the order: in r²SCAN+rVV10 and on the same k-points, another state, with opposed spins and no net moment, has a gap that is 0.08 eV wider."]}, "run_times": {"this_property": ["Our DFT code, r²SCAN+rVV10 single point with Bader charges (67 atoms, 96 k-points, spin-polarised): 2.0 min on 16 vCPUs (AMD EPYC)."]}}